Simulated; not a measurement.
{"formula": "Ir", "space_group": "Fm-3m", "property": "the elastic constants, and the bulk, shear and Young's moduli", "method": {"name": "small strains, starting from the crystal as relaxed in SCAN", "program": "VASP 6.6.1", "run_in": "SCAN", "as_run": ["VASP strained the relaxed crystal, in SCAN."], "in_general": "The cell is strained slightly along each independent direction, its atoms are relaxed, and the elastic constants are read from the stresses, in the ground state's own method and magnetic order. The moduli are Hill's means for a dense polycrystal at 0 K. They say how a perfect crystal gives at first, and nothing of when it yields or breaks. Our DFT code, VASP or ABINIT gives the forces and stresses, and our own scripts fit the constants to them. Outside our DFT code they also relax the atoms, and they correct VASP's stress for its cutoff."}, "notes": ["VASP strained the relaxed crystal, in SCAN."], "structure": {"cell": {"a": 3.813}, "sites": [["Ir", "4a", 0, 0, 0]], "relaxed_in": "SCAN", "starting_structure": "a measured one from the Crystallography Open Database"}, "values": {"bulk_modulus_in_GPa": 413, "shear_modulus_in_GPa": 262, "Young's_modulus_in_GPa": 649}, "notes_on_the_results": {"notes": ["Elastic constants in GPa (atoms relaxed under strains of about 2%): C₁₁ = 702, C₁₂ = 268, C₄₄ = 298.", "A polycrystal, by Hill's mean: bulk modulus 413 GPa, shear modulus 262 GPa, Young's modulus 649 GPa, Poisson's ratio 0.24."]}, "run_times": {"this_calculation": ["The learned potential PET-OMat, finite-difference Hessian to precondition DFT's relaxation, 2 runs (1 atom): 1 s each on 4 vCPUs (AMD EPYC).", "VASP, SCAN relaxation in a fixed cell for the elastic constants, 2 runs (1 atom, 30×30×30 k-mesh, 1 step): 2.8 to 3.0 min each on 16 vCPUs (AMD EPYC).", "Together these used 94 vCPU-minutes."]}}